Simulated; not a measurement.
{"material": "amorphous Al₀.₉Ta₀.₁O₁.₆ on InP", "family": "amorphous insulators on silicon, germanium and other cubic channels", "design": {"channel": "InP", "host": "Al", "guest": "Ta", "share": 0.1, "nitrogen": 0}, "what": "one cell of amorphous Al₀.₉Ta₀.₁O₁.₆", "formula": "Al41Ta5O74", "method": "Quenched from the melt with the learned potential PET-MAD, which also gave the vibrations, and relaxed with its cell in r²SCAN (our DFT code). The gap with vibrations is from one snapshot, so its difference from the gap at rest is noisy. A gap is at Γ. It passes over one filled level for every 20 anions, and up to as many empty ones that are spread over fewer than ten atoms. The number of empty levels that are passed over is 3 in r²SCAN, 2 in HSE06, and in dielectric-dependent PBE0 2 at rest and 4 in the snapshot. So those four gaps may not all end on the same level. With 2 empty levels passed over in each, and the same filled ones, the gaps would be 4.51, 5.67, 7.27 and 6.77 eV. Our DFT code is version 0.2.0, and VASP is version 6.6.1, in our patched build r10. PET-MAD gives forces in two ways, as the gradient of its energy and by a quicker direct prediction, which needn't agree with it. This cell was quenched with the gradient, and the glasses in the method's own check against measurements with the direct forces. The optical permittivity is from r²SCAN in VASP.", "check_against_measurements": {"summary": "This method failed its check, against internal photoemission from one group on 12 channels and photoemission from seven groups on silicon. Between channels, a change in the insulator's conduction edge over the channel's valence edge was 0.68 eV off (root mean square), where 0.5 was allowed and predicting no change gives 0.70. A change of insulator was 0.69 eV off for electrons, against 0.64, and 0.87 for holes, against 0.92. Without silica, both were about twice as far off as predicting no change. Against internal photoemission, the conduction edges of insulators other than silica lay 0.5 eV too low on silicon, on average, and 0.5 eV too high on germanium. Barriers for holes were 0.7 eV too high on average, and Al₂O₃'s and HfO₂'s on silicon 0.9 to 2.3 eV too high. Nine of the alloy channels weren't compared, SiGe among them. The channel's gap, which the barrier for electrons subtracts, is unchecked, as are the density, the permittivity and the bonds.", "properties": {}}, "caveats": ["By our own rule, a cell is partly crystallised if its cations' strongest Bragg peak is over half a perfect crystal's. Glassy ones have 0.15 to 0.4 of it, and some lie between.", "The hybrid's gaps of these glasses can miss those of real films by about 2 eV either way. Silica's is 9.9 eV against a measured 8.9 (Afanas'ev and Stesmans, 2000)."], "quench_ps": 13.8, "partly_crystallised": false, "density_g_cm3": 3.9, "optical_permittivity_zz": 2.992, "gap_ev": {"r2scan": 4.521, "hse06": 5.666, "dielectric_dependent_pbe0": 7.265, "dielectric_dependent_pbe0_with_vibrations": 6.97}, "cations": {"Al": {"anions_around": 4.585, "median_bond_angstrom": 1.817}, "Ta": {"anions_around": 6.4, "median_bond_angstrom": 1.997}}, "largest_force_left_ev_angstrom": 0.02, "structure_from_learned_potential": {"lattice_angstrom": [[11.123, 0.0, 0.0], [0.0, 11.123, 0.0], [0.0, 0.0, 11.123]], "sites_fractional": [["O", 0.8398, 0.0334, 0.1932], ["Al", 0.0302, 0.4631, 0.627], ["Al", 0.182, 0.4135, 0.0998], ["Al", 0.4767, 0.9556, 0.1362], ["Ta", 0.674, 0.5606, 0.9833], ["O", 0.2482, 0.8101, 0.3156], ["O", 0.2144, 0.2744, 0.7451], ["O", 0.3396, 0.0507, 0.7761], ["O", 0.4116, 0.7877, 0.1416], ["Al", 0.4585, 0.5744, 0.8013], ["O", 0.9269, 0.8226, 0.5316], ["Al", 0.864, 0.6768, 0.1268], ["O", 0.5526, 0.2951, 0.1529], ["O", 0.8477, 0.6336, 0.9785], ["Al", 0.5885, 0.0012, 0.4242], ["Al", 0.6015, 0.0021, 0.9347], ["O", 0.8453, 0.2434, 0.0221], ["Al", 0.0042, 0.1893, 0.998], ["O", 0.3485, 0.0204, 0.5672], ["Al", 0.678, 0.2206, 0.0779], ["O", 0.8177, 0.9651, 0.7258], ["O", 0.3442, 0.4754, 0.0983], ["O", 0.9641, 0.0318, 0.9907], ["O", 0.8518, 0.6751, 0.7286], ["O", 0.1741, 0.8799, 0.5329], ["O", 0.5992, 0.0761, 0.0764], ["Al", 0.7935, 0.1113, 0.3231], ["O", 0.4232, 0.3249, 0.34], ["Al", 0.5274, 0.3097, 0.8537], ["O", 0.5444, 0.469, 0.887], ["O", 0.7778, 0.2191, 0.7174], ["O", 0.4602, 0.9958, 0.3038], ["Al", 0.2824, 0.5713, 0.5602], ["O", 0.5475, 0.6167, 0.6758], ["O", 0.0336, 0.3383, 0.0878], ["O", 0.657, 0.2588, 0.9219], ["O", 0.973, 0.2358, 0.846], ["O", 0.402, 0.2743, 0.9511], ["Al", 0.3716, 0.6311, 0.0637], ["Al", 0.1953, 0.6355, 0.2871], ["O", 0.2934, 0.3987, 0.5367], ["O", 0.1928, 0.4195, 0.9371], ["Ta", 0.8767, 0.3708, 0.1582], ["Al", 0.1634, 0.5266, 0.8145], ["Al", 0.058, 0.8293, 0.4297], ["O", 0.7364, 0.9403, 0.3983], ["Al", 0.4754, 0.0248, 0.685], ["Al", 0.3941, 0.8336, 0.8577], ["Al", 0.5912, 0.2976, 0.3116], ["O", 0.2806, 0.5582, 0.3989], ["O", 0.9739, 0.4842, 0.4883], ["O", 0.1171, 0.8644, 0.064], ["O", 0.1493, 0.5648, 0.6464], ["Al", 0.7551, 0.9256, 0.1191], ["O", 0.4727, 0.2832, 0.711], ["O", 0.5897, 0.0644, 0.7955], ["Al", 0.2225, 0.1222, 0.1187], ["Al", 0.8985, 0.8263, 0.6882], ["O", 0.9326, 0.5541, 0.1947], ["O", 0.2306, 0.8505, 0.8234], ["O", 0.6393, 0.1498, 0.3687], ["O", 0.7883, 0.4607, 0.8556], ["Al", 0.9133, 0.5745, 0.8471], ["Al", 0.2515, 0.2738, 0.8988], ["O", 0.5304, 0.6093, 0.0746], ["Al", 0.7096, 0.0854, 0.689], ["Al", 0.4124, 0.3339, 0.102], ["O", 0.058, 0.6814, 0.3612], ["O", 0.0277, 0.9386, 0.319], ["O", 0.5546, 0.6748, 0.3361], ["O", 0.0928, 0.0642, 0.6911], ["Ta", 0.2687, 0.3782, 0.3623], ["O", 0.6178, 0.8711, 0.1663], ["Al", 0.8801, 0.9658, 0.8781], ["O", 0.3124, 0.9934, 0.1257], ["Al", 0.1037, 0.8007, 0.915], ["Al", 0.9847, 0.3091, 0.4422], ["O", 0.9845, 0.8558, 0.8224], ["Ta", 0.2243, 0.9662, 0.6846], ["O", 0.7134, 0.6493, 0.1669], ["O", 0.7454, 0.9363, 0.9568], ["O", 0.1693, 0.165, 0.9736], ["Al", 0.9413, 0.5651, 0.3583], ["O", 0.1634, 0.4724, 0.2474], ["Al", 0.3388, 0.3467, 0.6758], ["Al", 0.5605, 0.7258, 0.1891], ["O", 0.8056, 0.6547, 0.3901], ["Al", 0.5008, 0.7592, 0.5896], ["O", 0.33, 0.4923, 0.7509], ["Al", 0.2537, 0.8366, 0.1514], ["O", 0.3802, 0.6771, 0.902], ["O", 0.0219, 0.3035, 0.5987], ["O", 0.2279, 0.6713, 0.133], ["O", 0.8866, 0.8291, 0.1316], ["Al", 0.0766, 0.0978, 0.3397], ["O", 0.2307, 0.0587, 0.3636], ["O", 0.7385, 0.4376, 0.0884], ["Al", 0.0632, 0.217, 0.7208], ["O", 0.47, 0.8597, 0.72], ["O", 0.6587, 0.4312, 0.353], ["O", 0.4735, 0.9173, 0.9646], ["O", 0.355, 0.7025, 0.5819], ["Al", 0.7775, 0.8004, 0.4624], ["O", 0.009, 0.4666, 0.7805], ["O", 0.7632, 0.2473, 0.2219], ["Al", 0.8085, 0.2948, 0.8535], ["O", 0.648, 0.686, 0.8686], ["O", 0.6817, 0.7725, 0.5891], ["Al", 0.9905, 0.9588, 0.1484], ["O", 0.4909, 0.8715, 0.474], ["O", 0.2715, 0.2728, 0.1603], ["O", 0.5975, 0.0511, 0.5797], ["Al", 0.6905, 0.675, 0.7165], ["O", 0.914, 0.3823, 0.3212], ["Ta", 0.3323, 0.934, 0.4092], ["Al", 0.675, 0.5798, 0.3253], ["O", 0.1348, 0.2693, 0.3851], ["O", 0.0829, 0.6459, 0.8893], ["O", 0.9331, 0.1567, 0.3997], ["O", 0.0756, 0.1052, 0.1772]]}, "structure_after_r2scan": {"lattice_angstrom": [[11.285, -0.173, 0.039], [-0.173, 10.719, -0.085], [0.039, -0.085, 11.251]], "sites_fractional": [["O", 0.8434, 0.0223, 0.2047], ["Al", 0.0247, 0.4471, 0.6359], ["Al", 0.1909, 0.4089, 0.1003], ["Al", 0.4839, 0.9593, 0.1303], ["Ta", 0.6646, 0.5543, 0.9802], ["O", 0.2585, 0.8075, 0.3104], ["O", 0.2168, 0.2551, 0.7553], ["O", 0.3378, 0.0402, 0.7903], ["O", 0.4174, 0.7892, 0.1375], ["Al", 0.4716, 0.5753, 0.8009], ["O", 0.9231, 0.8292, 0.5377], ["Al", 0.8571, 0.6763, 0.1237], ["O", 0.5427, 0.3105, 0.1663], ["O", 0.8242, 0.6402, 0.9765], ["Al", 0.59, 0.0076, 0.4291], ["Al", 0.6071, 0.0229, 0.9365], ["O", 0.8968, 0.3088, 0.9716], ["Al", 0.0234, 0.2034, 0.9802], ["O", 0.3508, 0.0158, 0.5719], ["Al", 0.6631, 0.2445, 0.0889], ["O", 0.8164, 0.9892, 0.7225], ["O", 0.3463, 0.4673, 0.0756], ["O", 0.9628, 0.0503, 0.0132], ["O", 0.8389, 0.6974, 0.7319], ["O", 0.1711, 0.8521, 0.5222], ["O", 0.5892, 0.0916, 0.0807], ["Al", 0.7938, 0.1034, 0.3271], ["O", 0.4208, 0.319, 0.3667], ["Al", 0.5373, 0.2788, 0.8455], ["O", 0.5369, 0.4489, 0.8809], ["O", 0.7686, 0.247, 0.7148], ["O", 0.467, 0.0015, 0.3045], ["Al", 0.2825, 0.5712, 0.5928], ["O", 0.5423, 0.6262, 0.6642], ["O", 0.0493, 0.3151, 0.1137], ["O", 0.6689, 0.2591, 0.9312], ["O", 0.9842, 0.1585, 0.8245], ["O", 0.4139, 0.241, 0.9475], ["Al", 0.3717, 0.6298, 0.0559], ["Al", 0.204, 0.6351, 0.2975], ["O", 0.2683, 0.3758, 0.5453], ["O", 0.1611, 0.4365, 0.9493], ["Ta", 0.8905, 0.3741, 0.1455], ["Al", 0.1163, 0.5258, 0.8376], ["Al", 0.046, 0.8204, 0.4325], ["O", 0.7354, 0.949, 0.4049], ["Al", 0.4691, 0.0568, 0.6883], ["Al", 0.3949, 0.8415, 0.8597], ["Al", 0.5735, 0.3032, 0.3257], ["O", 0.2743, 0.5602, 0.4275], ["O", 0.9697, 0.478, 0.4993], ["O", 0.1225, 0.8684, 0.0641], ["O", 0.1469, 0.5469, 0.6777], ["Al", 0.766, 0.9307, 0.1035], ["O", 0.4547, 0.2463, 0.7099], ["O", 0.5863, 0.0926, 0.7994], ["Al", 0.2248, 0.1187, 0.1231], ["Al", 0.8951, 0.8503, 0.6931], ["O", 0.9325, 0.5561, 0.1861], ["O", 0.2287, 0.8384, 0.8275], ["O", 0.6454, 0.1591, 0.3626], ["O", 0.7598, 0.4828, 0.8362], ["Al", 0.8909, 0.5928, 0.8411], ["Al", 0.2901, 0.1712, 0.8687], ["O", 0.5285, 0.6058, 0.0719], ["Al", 0.7084, 0.1013, 0.6872], ["Al", 0.4116, 0.3249, 0.0882], ["O", 0.0591, 0.6708, 0.3618], ["O", 0.024, 0.93, 0.3251], ["O", 0.553, 0.6751, 0.331], ["O", 0.1204, 0.0284, 0.6682], ["Ta", 0.2669, 0.3736, 0.3757], ["O", 0.6267, 0.8741, 0.1512], ["Al", 0.8973, 0.0167, 0.872], ["O", 0.3213, 0.9948, 0.1289], ["Al", 0.0919, 0.8163, 0.9152], ["Al", 0.9812, 0.3082, 0.4426], ["O", 0.9826, 0.8839, 0.8239], ["Ta", 0.2414, 0.9157, 0.6656], ["O", 0.712, 0.6453, 0.1728], ["O", 0.7538, 0.9726, 0.9494], ["O", 0.1802, 0.1544, 0.9762], ["Al", 0.9381, 0.555, 0.3607], ["O", 0.1856, 0.4711, 0.2523], ["Al", 0.3327, 0.3361, 0.6776], ["Al", 0.5632, 0.7262, 0.1855], ["O", 0.808, 0.6574, 0.3912], ["Al", 0.4953, 0.7717, 0.5969], ["O", 0.3604, 0.4925, 0.7167], ["Al", 0.2575, 0.8348, 0.1469], ["O", 0.384, 0.6769, 0.899], ["O", 0.0262, 0.2847, 0.6006], ["O", 0.2332, 0.6659, 0.1354], ["O", 0.8921, 0.83, 0.112], ["Al", 0.0776, 0.0943, 0.3488], ["O", 0.2308, 0.059, 0.3811], ["O", 0.7367, 0.4278, 0.0773], ["Al", 0.0793, 0.1809, 0.7045], ["O", 0.4692, 0.877, 0.7224], ["O", 0.6635, 0.4302, 0.3573], ["O", 0.4821, 0.9257, 0.962], ["O", 0.3356, 0.7287, 0.6102], ["Al", 0.7775, 0.8066, 0.4679], ["O", 0.9716, 0.461, 0.782], ["O", 0.7852, 0.2392, 0.1898], ["Al", 0.7997, 0.3242, 0.8474], ["O", 0.6234, 0.6785, 0.8608], ["O", 0.679, 0.7872, 0.59], ["Al", 0.9928, 0.9628, 0.1524], ["O", 0.4903, 0.8724, 0.4736], ["O", 0.2823, 0.2682, 0.1654], ["O", 0.5945, 0.0673, 0.5817], ["Al", 0.6824, 0.6855, 0.7134], ["O", 0.9208, 0.3864, 0.317], ["Ta", 0.339, 0.9373, 0.4015], ["Al", 0.675, 0.5837, 0.3254], ["O", 0.1266, 0.2662, 0.3832], ["O", 0.0429, 0.6597, 0.8872], ["O", 0.9286, 0.1524, 0.4031], ["O", 0.0918, 0.0928, 0.1936]]}, "run_times": ["r²SCAN and HSE06 on the channel's crystal in our DFT code (8 atoms): 28 s on 16 vCPUs (AMD EPYC).", "melt and quench of the insulator on the channel with PET-MAD, 10 runs (266 atoms): 840 to 1,699 s each on 16 vCPUs (AMD EPYC, Intel Xeon).", "r²SCAN relaxation of the stack in our DFT code, 10 runs (266 atoms): 179 to 318 s each on 16 vCPUs (AMD EPYC, Intel Xeon).", "melt, quench and vibrations of the glass with PET-MAD, on its energy's gradient, 6 runs (120 atoms): 2,343 to 4,882 s each on 4 vCPUs (AMD EPYC, Intel Xeon).", "r²SCAN relaxation of the glass in our DFT code, 6 runs (120 atoms): 90 to 386 s each on 16 vCPUs (AMD EPYC, Intel Xeon).", "levels of the glass in our DFT code, once with HSE06 and twice with dielectric-dependent PBE0, 6 runs (120 atoms): 142 to 368 s each on 16 vCPUs (AMD EPYC)."]}